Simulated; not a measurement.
{"formula": "CaZrO3", "space_group": "Pnma", "property": "dielectric response", "method": {"name": "r²SCAN perturbation theory, at 0 K", "program": "dft", "known_error": "In our tests against measurements, in r²SCAN, electronic permittivities under 5, in transition metals' compounds, were typically 10% off (4 crystals), and static ones from 20 to 40 were 16% off (20, mostly measured at room temperature)."}, "notes": ["The indices and the reflectance, at normal incidence, hold well below the gap and above the vibrations, and the polarisability is by Clausius and Mossotti's relation. A single permittivity is a mean over directions, and the single index and the reflectance follow from the mean electronic permittivity. The principal indices are listed lowest first, and the birefringence is their spread.", "Tensors have x along a and y in the plane of a and b, and a Born tensor is that of the atom at its site's listed position, with a row for each direction of the field. An element's sites are numbered in the structure's order.", "The listed frequencies are harmonic, at Γ and transverse, with each degenerate set given once. Stability away from Γ wasn't calculated.", "The remaining notes are on the crystal's structure and ground state.", "The gap in r²SCAN is typically 20 to 30% too narrow, by our tests."], "caution": "The crystal's structure or ground state is in some doubt; see the notes after the results.", "structure": {"cell": {"a": 5.77, "b": 8.013, "c": 5.579}, "sites": [["Ca", "4c", 0.0516, 0.25, 0.4861], ["Zr", "4a", 0, 0, 0], ["O", "4c", 0.4583, 0.25, 0.6079], ["O", "8d", 0.2002, 0.5573, 0.6976]], "relaxed_in": "r²SCAN", "starting_structure": "a measured one from the Crystallography Open Database"}, "values": {"static_permittivity": 37.5, "electronic_permittivity": 4.27, "ionic_permittivity": 33.3, "refractive_index": 2.07, "principal_refractive_indices": [2.054, 2.067, 2.074], "birefringence": 0.02, "reflectance_below_the_gap": 0.121, "electronic_polarisability_Å3_per_formula_unit": 8.02, "static_permittivity_tensor": [[29.3, 0, 0], [0, 53.2, 0], [0, 0, 30.1]], "electronic_permittivity_tensor": [[4.3, 0, 0], [0, 4.22, 0], [0, 0, 4.27]], "born_charges_e": [{"site": "Ca", "mean": 2.4, "tensor": [[2.41, 0, 0.18], [0, 2.33, 0], [0.12, 0, 2.45]]}, {"site": "Zr", "mean": 5.75, "tensor": [[5.83, -0.1, -0.28], [-0.28, 5.68, -0.42], [0.43, 0.63, 5.72]]}, {"site": "O1", "mean": -2.71, "tensor": [[-1.78, 0, -0.14], [0, -4.29, 0], [-0.02, 0, -2.05]]}, {"site": "O2", "mean": -2.72, "tensor": [[-3.23, 0.13, 1.26], [0.13, -1.86, 0.03], [1.22, 0.03, -3.06]]}], "infrared_active_frequencies_cm-1": [91, 125, 132, 140, 181, 192, 208, 213, 214, 244, 272, 272, 279, 282, 319, 341, 349, 382, 409, 413, 464, 486, 488, 494, 512], "permittivity_that_each_adds": [9.85, 1.25, 1.02, 1.19, 2.66, 1.99, 3.52, 2.93, 0.37, 1.07, 2.82, 0.01, 0.13, 0.0, 0.08, 1.08, 1.49, 0.07, 0.01, 0.05, 0.02, 0.7, 0.55, 0.01, 0.42], "other_optical_frequencies_cm-1": [103, 140, 144, 160, 173, 174, 186, 191, 192, 214, 228, 243, 254, 263, 292, 307, 340, 350, 356, 366, 423, 428, 435, 449, 469, 493, 536, 542, 550, 707, 750, 769], "highest_polar_longitudinal_frequency_cm-1": 726}, "measured": ["The measured static permittivity is 30, a mean over directions (quoted by Coh et al., arXiv:1005.2767, 2010).", "A static permittivity can change greatly with temperature where a phonon is soft.", "Measured: refractive index 2.05 (orthorhombic perovskite, at 589 nm, least principal value).", "Measured: refractive index 2.06 (orthorhombic perovskite, at 589 nm, greatest principal value).", "Measured: static permittivity 28 (perovskite, ceramic).", "Measured: static permittivity 30 (orthorhombic perovskite)."], "ground_state": {"method": "r²SCAN", "program": "dft", "energy_above_hull_meV_per_atom": 0, "magnetic_order": "none"}, "notes_on_the_results": {"notes": ["Of the 33.3 that the ions add to the mean permittivity, 9.85 comes from the vibration at 91 cm⁻¹ (kinetic energy 62% O, 20% Zr and 18% Ca), 3.52 from that at 208 cm⁻¹ (66% Zr and 28% O) and 2.93 from that at 213 cm⁻¹ (66% Zr, 22% O and 12% Ca). The polar vibrations' mean frequency, weighted by what each adds and taken over inverse squares, is 138 cm⁻¹.", "The lowest optical vibration's kinetic energy is 62% O, 20% Zr and 18% Ca, and the highest one's 100% O.", "The structure's symmetry forbids piezoelectricity.", "The remaining notes are on the crystal's structure and ground state.", "Learned potentials relaxed some other structures of this formula and put them higher, and DFT didn't calculate them, so one may still be lower."]}, "run_times": {"this_property": ["r²SCAN DFPT Γ-point phonons, permittivity and Born charges with their ground state (20 atoms, 36 k-points, 144-point k-mesh for the field's response in a reduced basis): 3.0 min on 16 vCPUs (AMD EPYC)."]}}